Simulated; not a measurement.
{"formula": "MnCr2S4", "space_group": "Fd-3m", "property": "magnetocrystalline anisotropy and orbital moments", "method": {"name": "r²SCAN with spin–orbit coupling, by second variation with a local stand-in for r²SCAN's exchange–correlation kernel in the spins' response", "program": "dft", "known_error": "We haven't tested its orbital moments against measurements."}, "notes": ["These values belong to the calculated collinear order, which may well not be the real one, and another order would have others.", "In the calculated order, spins are parallel out to 3.57 Å, and opposed in half of the Cr–Mn pairs at 4.19 Å and in all of the Mn–Mn pairs at 4.38 Å. The real crystal's pattern can be another.", "The crystal and its order are cubic, so to second order in the coupling no direction is favoured. The fourth-order constant that is left isn't calculated.", "Orbital moments are means over a site's atoms, within atomic spheres, in second variation, and positive where parallel to the atom's spin.", "The finest k-mesh has 64 points, with 145 empty bands and a smearing of 0.05 eV.", "The remaining notes are on the crystal's structure and ground state.", "r²SCAN can choose the wrong magnetic order, or give one to a crystal that really has none."], "caution": "The crystal's structure or ground state is in some doubt; see the notes after the results.", "values": {"anisotropy_constant_MJ_per_m3": null, "spin_magnetisation_T": 0.54, "orbital_moments_μB": {"spins along a": {"Cr": -0.019}}}, "measured": ["Measured: net moment 0.176 μB/atom (roughly, in a non-collinear structure of the Yafet–Kittel type, at 1.8 K, by SQUID magnetometry, on a single crystal).", "Measured: saturation moment per atom 0.186 μB (spinel, low temperature, canted Mn sublattice).", "Measured: saturation moment per atom 0.1857 μB (powder, 4.2 K, magnetisation)."], "structure": {"origin_choice": 2, "cell": {"a": 10.105}, "sites": [["Mn", "8a", 0.125, 0.125, 0.125], ["Cr", "16d", 0.5, 0.5, 0.5], ["S", "32e", 0.2612, 0.2612, 0.2612]], "relaxed_in": "r²SCAN", "starting_structure": "a measured one from the Crystallography Open Database"}, "ground_state": {"method": "r²SCAN", "program": "dft", "energy_above_hull_meV_per_atom": 0, "magnetic_order": "ferrimagnetic"}, "notes_on_the_results": {"notes": ["Spin–orbit coupling is added to the collinear state by second variation. In r²SCAN the spin moments within atomic spheres are Mn 4.14 and −4.09; Cr 2.79; S −0.06 μB. Without spin–orbit coupling, and on a rough k-mesh, the gap is about 1.4 eV.", "The remaining notes are on the crystal's structure and ground state.", "Without a U, the gap in r²SCAN of a compound with moments on an open d shell can be several times too narrow."]}, "run_times": {"this_property": ["r²SCAN single point with force-theorem magnetic anisotropy (14 atoms, 4×4×4 k-mesh, spin-polarised): 37 s on 4 vCPUs (AMD EPYC)."]}}